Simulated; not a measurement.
{"formula": "KV2TeO8", "space_group": "C2/m", "property": "optical response and colour of a metal", "method": {"name": "r²SCAN", "program": "dft", "known_error": "In our tests on 21 metals, its reflectance near 633 nm missed the measured one by 4 percentage points in the median, but by 19 to 28 in copper, TiN and AuAl₂, and in an earlier test by 38 in VN."}, "notes": ["The spectrum is that of independent particles, without local fields or spin–orbit coupling. The free electrons' damping isn't calculated, but taken as 0.1 eV. The transitions between bands are smeared by 0.1 eV, and their lifetimes, which would smooth peaks and dips, are left out.", "A reflectance is a flat surface's at normal incidence, and the colour is that of its mirror reflection in daylight. They and ε are means over polarisations. The film is free-standing and has that mean ε, and the sunlight is AM1.5G. The sphere is far smaller than the wavelength, and a value for a range is a mean over photon energy. The dip is the lowest clear local minimum from 390 to 750 nm, and its place is only rough.", "Correlation, which makes the electrons of a narrow d band heavier, is left out, so the real plasma energies are probably lower.", "The lowest plasmon is taken as the first energy at which ε₁ rises through zero with an ε₂ under 2, or under 5 if that zero is sharp. The strongest peak of energy loss can lie far higher."], "structure": {"cell": {"a": 8.708, "b": 5.711, "c": 7.771, "beta": 94.2}, "sites": [["K", "2a", 0, 0, 0], ["V", "4i", 0.3752, 0, 0.7074], ["Te", "2c", 0, 0, 0.5], ["O", "4i", 0.2272, 0, 0.5427], ["O", "4i", 0.3102, 0, 0.8958], ["O", "8j", 0.0152, 0.242, 0.3165]], "relaxed_in": "r²SCAN", "starting_structure": "a calculated one from the Alexandria database"}, "values": {"unscreened_plasma_energy_of_free_electrons_eV": 1.41, "least_unscreened_plasma_energy_over_polarisations_eV": 0.19, "polarisation_of_plasmon_and_onset": "in the direction in which the crystal conducts best", "lowest_plasmon_eV": 1.05, "interband_onset_eV": 1.34, "width_of_clear_window_above_plasmon_eV": 0.3, "reflectance_percent": {"450 nm": 14, "550 nm": 9, "633 nm": 9, "650 nm": 9}, "permittivity_at_633_nm": {"ε1": 2.8, "ε2": 1.3}, "dip_in_reflectance": {"wavelength_nm": 600, "reflectance_percent": 7}, "interband_ε2": {"0.5 eV": 0.0, "0.75 eV": 0.0, "1 eV": 0.01, "1.25 eV": 0.32, "1.5 eV": 6.8, "2 eV": 1.1, "3 eV": 2.6, "5 eV": 4.4}, "colour_CIELAB": {"L*": 36, "a*": 1, "b*": -14, "C*": 14}, "sunlight_absorbed_by_an_opaque_piece_percent": 82, "daylight_through_a_10_nm_film_percent": 94, "width_of_hyperbolic_range_eV": 0.69, "absorption_of_a_small_sphere_in_water_um2_per_um3": {"400 to 700 nm": 3.9, "700 to 1350 nm": 5.7}, "mean_interband_ε2_from_800_to_2500_nm": 1.1}, "ground_state": {"method": "r²SCAN", "program": "dft", "energy_above_hull_meV_per_atom": 53, "magnetic_order": "none"}, "notes_on_the_results": {"notes": ["The free electrons' plasma energy is 1.41 eV (2.3 along b, 0.7 along a and 0.2 along c). The plasmon is given for light polarised in the direction in which the crystal conducts best. With the transitions between bands, the lowest plasmon lies at 1.05 eV, where that polarisation's ε₁ rises through zero and ε₂, with the free electrons' part, is 0.55.", "Up to 8 eV, the mean ε₂ of the transitions between bands has 5 peaks, of which the lowest in energy and the most prominent are 7.0 at 1.5 eV, 2.8 at 3.0 eV, 4.7 at 4.9 eV and 5.1 at 7.1 eV. For light polarised in the direction in which the crystal conducts best, the ε₂ of the transitions between bands first reaches 1 at 1.34 eV. It stays under 1 from the plasmon up to 1.34 eV, which is a clear window of 0.30 eV.", "At 633 nm, depending on the polarisation, the reflectance runs from 7 to 13%, a contrast of 6 points.", "Between 0.5 and 5 eV, a small sphere of it in water absorbs with its most prominent peak at 1.68 eV, where its cross-section for each volume is 43 μm² per μm³ and ε is −3.0 + 1.2i for the polarisation that absorbs most. The sphere's plasmon needs ε₁ near −3.5 and a small ε₂.", "From 0.3 eV, the lowest energy that is looked at, to 0.99 eV the crystal is hyperbolic: ε₁ is negative for one polarisation and positive for another, and in both larger in size than ε₂. The loss matters least at 0.63 eV, where ε is −8.8 + 2.1i along b and 5.8 + 0.05i at 20° from c. Its upper end is set by the negative ε₁, and just beyond it ε is −0.56 + 0.57i along b.", "The remaining notes are on the crystal's structure and ground state.", "The ground state's Fermi level lies about 0.3 eV above a gap of about 2.3 eV, with 1 electron between them for every 12 atoms, and about 0.6 eV below a gap of about 0.4 eV, with 1 hole between them for every 12 atoms."]}, "run_times": {"this_property": ["r²SCAN single point with independent-particle optics (12 atoms, 360 k-points, 180-point k-mesh for the optics, 118 bands, k·p interpolation between the k-points): 44 s on 16 vCPUs (Intel Xeon)."]}}